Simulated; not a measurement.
{"formula": "Ce3PuO8", "space_group": "Cmmm", "property": "magnetic ground state among collinear orders", "method": {"name": "r²SCAN+U (U = 1 eV on Ce and 1 eV on Pu)", "program": "dft", "known_error": "Our tests don't give its error for the magnetic order of a compound of Np or Pu, and it can choose the wrong order, or give one to a crystal that really has none."}, "notes": ["The moments are spins alone, and a site's is that within a sphere whose radius is about 0.4 of its atom's shortest bond.", "The values with spin–orbit coupling rest on a further run, with no atom moved and the spins started along c. All the others leave it out. A small change in an actinide's spin doesn't show that the coupling matters little.", "The moments on plutonium are the spins alone, without the orbital moment, which opposes the spin and is usually as large or larger. The real moments on plutonium, and their order, may be quite different, or they may vanish.", "In our tests on UO₂, CeO₂ and CeF₃, the gap in r²SCAN+U was about 1 to 3 eV too narrow (against the measured gaps in Chen and Kaltsoyannis, J. Phys. Chem. C 126, 11426, 2022; Lukens et al., Chemical Science, 2023; and Itoh et al., Journal of Luminescence, 2009).", "With spin–orbit coupling a gap in r²SCAN+U is usually too narrow, so it needn't be nearer the real one than the gap without."], "caution": "Some of these results are doubtful; see the notes after them.", "values": {"magnetic_order": "ferromagnetic", "kind_of_order_is_decided_in_this_method": true, "net_moment_μB_per_formula_unit": 4.0, "magnetisation_T": 0.29, "site_moments_μB": {"Pu": 3.63}, "with_spin_orbit": {"sizes_of_spin_moments_μB": {"Pu": 3.47}, "net_spin_moment_μB_per_formula_unit": 3.85}, "without_it_on_the_same_k_points": {"sizes_of_spin_moments_μB": {"Pu": 3.63}, "net_spin_moment_μB_per_formula_unit": 4.0}, "list_of_orders": [{"order": "parallel spins", "energy_meV_per_magnetic_atom": 0}, {"order": "spins opposed in none of the Pu–Pu pairs at 3.84 Å and half at 6.66 Å", "energy_meV_per_magnetic_atom": 0.6}, {"order": "spins opposed in none of the Pu–Pu pairs at 3.84 Å and all at 6.66 Å", "energy_meV_per_magnetic_atom": 1.4}, {"order": "spins opposed in half of the Pu–Pu pairs at 3.84 Å and none at 6.66 Å", "energy_meV_per_magnetic_atom": 3.0}, {"order": "spins opposed in all of the Pu–Pu pairs at 3.84 Å and half at 6.66 Å", "energy_meV_per_magnetic_atom": 5.8}]}, "structure": {"cell": {"a": 7.673, "b": 10.884, "c": 3.836}, "sites": [["Ce", "2a", 0, 0, 0], ["Ce", "4f", 0.25, 0.25, 0.5], ["Pu", "2b", 0.5, 0, 0], ["O", "4j", 0, 0.1249, 0.5], ["O", "4j", 0, 0.3767, 0.5], ["O", "8p", 0.2484, 0.3749, 0]], "relaxed_in": "r²SCAN+U (U = 1 eV on Ce and 1 eV on Pu)", "starting_structure": "a calculated one, made by putting other elements into a structure from the Materials Project or the Crystallography Open Database and relaxing it with the learned potential PET-OMat"}, "ground_state": {"method": "r²SCAN+U", "program": "dft", "energy_above_hull_meV_per_atom": 2}, "notes_on_the_results": {"notes": ["By their coarse meshes of k-points, the list's energies can be several meV off.", "This is the lowest state found from seven collinear starts. The list's distances and energies, per Pu, are from rougher runs with fewer k-points, on the structure relaxed from parallel spins. With the full k-points, and relaxed only where that promised a gain, the best other state lies 0.6 meV per Pu higher. The list leaves out further states, from +5.9 up.", "The electrons with a U may settle in several states, and this is the lowest that a search found in this cell. A run that starts from free atoms' orbitals, with high parallel spins, ends instead in a metal. That lies 34 meV per atom above the lowest state that a search of the orbitals finds, with both on a starting guess that a learned potential had relaxed and DFT hadn't."]}}